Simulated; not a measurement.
{"formula": "K3NaTe4", "space_group": "Immm", "property": "effective masses", "method": {"name": "r²SCAN+rVV10 without spin–orbit coupling or phonons, as the bare bands' conductivity masses, averaged over each edge's carriers at 300 K", "program": "The DFT code and BoltzTraP2 26.3.1"}, "notes": ["A carrier's mass is the harmonic mean over directions.", "The distance to the next band is the least at one k-point, among the states within 0.1 eV of the edge.", "Spin–orbit coupling on its heavy atoms can change the masses markedly.", "Values are capped at 50 mₑ. A heavier mass is only rough, and the interpolation's noise can make it far too light.", "Coordinates of k are in the reciprocal axes of the conventional cell."], "caution": "Some of these results are doubtful; see the notes after them.", "structure": {"cell": {"a": 5.146, "b": 6.509, "c": 19.222}, "sites": [["K", "2a", 0, 0, 0], ["K", "4j", 0.5, 0, 0.2946], ["Na", "2c", 0.5, 0.5, 0], ["Te", "8l", 0, 0.2865, 0.3749]], "relaxed_in": "r²SCAN+rVV10", "starting_structure": "a calculated one from the Alexandria database"}, "values": {"electron_mass_mₑ": 0.26, "electron_masses_by_direction_mₑ": {"along b": 0.091, "along a": 3.2, "along c": "over 50"}, "electron_density_of_states_mass_mₑ": 1.6, "effective_density_of_conduction_states_at_300_K_per_cm3": 5.2e+19, "conduction_bottom_at": "near k = (0, 0.5, 0)", "distance_to_the_next_conduction_band_eV": 0.13, "hole_mass_mₑ": 1.1, "hole_masses_by_direction_mₑ": {"along b": 0.76, "along a": 0.83, "along c": 3.0}, "hole_density_of_states_mass_mₑ": 1.2, "effective_density_of_valence_states_at_300_K_per_cm3": 3.2e+19, "valence_top_at": "Γ", "distance_to_the_next_valence_band_eV": 0.05}, "ground_state": {"method": "r²SCAN+rVV10", "program": "dft", "energy_above_hull_meV_per_atom": 88, "magnetic_order": "none"}, "notes_on_the_results": {"notes": ["Electrons, whose edge lies at a point near k = (0, 0.5, 0): 0.091 mₑ along b, 3.17 along a and 260 along c, with a harmonic mean of 0.26. Their density-of-states mass, with all bands and valleys, is 1.62 mₑ. At the edge's own wavevector, the next band lies 0.15 eV higher. Among the states within 0.1 eV of the edge, that vertical distance falls to about 0.13 eV.", "With spin–orbit coupling the valence top is at the zone-boundary point k = (0, 0, 1), so the holes' masses may differ from these.", "The gap of these bands, 0.16 eV, is well under HSE06's with spin–orbit coupling, 0.55, so a light band's mass is probably too light.", "The remaining notes are on the crystal's structure and ground state.", "In r²SCAN+rVV10, a gap as narrow as this crystal's is often half the real one, or less."], "on_the_method": {"known_error": "These bands' gap is far from HSE06's, which our tests don't cover, and a light band's mass can then be off by a factor of two or more."}}, "run_times": {"this_property": ["r²SCAN+rVV10 single point with band energies (8 atoms, 72 k-points, bands at 40 k-points): 26 s on 4 vCPUs (Intel Xeon).", "r²SCAN+rVV10 single point with band energies, 5 runs (8 atoms, 72 k-points): from 10 s to 28 s (both of those: bands at 320 k-points) on 16 vCPUs, summing to 93 s.", "BoltzTraP2, band interpolation and Boltzmann transport (8 atoms, 5 bands, 727 irreducible k-points): 19 s on 4 vCPUs (AMD EPYC).", "Together these used 28 vCPU-minutes."]}}